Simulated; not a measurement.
{"formula": "Be2Ge2AsP3", "space_group": "C2", "property": "thermal expansion", "method": {"name": "the quasi-harmonic approximation to first order (Grüneisen's relation), by finite displacements in r²SCAN", "program": "The DFT code for the forces and stresses, with our own scripts for the phonons and their sums", "known_error": "In our test of r²SCAN on 31 insulators without moments, mostly simple and all bonded in three dimensions, the mean coefficient near 300 K was typically 9% from the measured one, and nine in ten were within 20%, while the seven whose axes were compared, all uniaxial, were typically 1 × 10⁻⁶/K off along an axis and 4 at worst, which a crystal that expands more may exceed."}, "notes": ["The phonons are frozen waves at 4 special wavevectors, in supercells of up to 16 atoms, with the crystal pulled and pushed by up to 0.8%.", "The modes and the stiffness are kept as at 0 K, so above 300 K a real crystal's coefficient usually rises further than these do.", "The full quasi-harmonic approximation, which lets the crystal soften as it swells and here, as a simplification, takes each frequency as a straight line in the strain, tends to overshoot in insulators.", "The listed modes are at the volume of 0 K, and their Grüneisen parameters are for pressure from all sides. A single mode's is less sure than a group's, above all at a low frequency.", "Left out are defects, melting and other changes of phase, and any anharmonicity beyond the modes' shift with strain.", "A mean coefficient is over the directions, and at one temperature unless a range is named. The bulk moduli are Reuss's bound. Those at 0 and 300 K are the static lattice's at those temperatures' volumes, so they have only the softening that comes from swelling. The modes are grouped by frequency, and their Grüneisen parameters are weighted by heat capacity. Those, the thermal pressures and any compliances are at the volume of 0 K with zero-point motion, and the mean coefficient is the thermal pressure over three times the modulus there.", "Wavevectors q are in the reciprocal axes of the conventional cell."], "structure": {"cell": {"a": 11.739, "b": 5.235, "c": 5.241, "beta": 116.47}, "sites": [["Be", "4c", 0.1283, 0, 0.87], ["Ge", "4c", 0.1265, 0.513, 0.3815], ["As", "2a", 0, 0.2265, 0], ["P", "2b", 0, 0.7838, 0.5], ["P", "4c", 0.2499, 0.2571, 0.7739]], "relaxed_in": "r²SCAN", "starting_structure": "a calculated one from the Open Quantum Materials Database"}, "values": {"mean_linear_expansion_at_300_K_1e-6_per_K": 5.4, "expansion_by_axis_at_300_K_1e-6_per_K": {"a": 5.7, "b": 5.1, "c": 5.2}, "principal_expansions_at_300_K_1e-6_per_K": [5.1, 5.2, 5.8], "mean_linear_expansion_by_temperature_1e-6_per_K": {"100 K": 1.1, "200 K": 3.8, "300 K": 5.4, "400 K": 6.2, "500 K": 6.7, "700 K": 7.1, "1000 K": 7.4, "1300 K": 7.5}, "mean_linear_expansion_from_300_to_1000_K_1e-6_per_K": 6.9, "fully_quasi_harmonic_expansion_at_300_K_1e-6_per_K": 5.5, "mean_gruneisen_parameter_at_300_K": 0.75, "mean_frequency_by_third_of_the_modes_cm-1": {"lowest": 138, "middle": 308, "highest": 507}, "gruneisen_parameter_by_third_of_the_modes": {"lowest": 0.1, "middle": 1.0, "highest": 1.5}, "part_of_mean_expansion_by_third_of_the_modes_1e-6_per_K": {"lowest": 0.3, "middle": 2.4, "highest": 2.7}, "thermal_pressure_at_300_K_MPa_per_K": 1.4, "zero_point_swelling_percent_of_volume": 0.7, "volume_at_300_K_Å3_per_atom": 18.18, "density_at_300_K_g_per_cm3": 3.78, "static_bulk_modulus_GPa": 87, "bulk_modulus_at_0_K_GPa": 85, "bulk_modulus_at_300_K_GPa": 85, "heat_capacity_at_constant_pressure_at_300_K_J_per_K_mol_atoms": 20.2, "specific_heat_at_300_K_J_per_g_K": 0.488, "calculated_wavevectors": [{"at": "q = (1, 0, 0)", "percent_of_zone": 25.0, "modes_as_cm-1_and_gruneisen_parameter": [[96, -0.2], [104, 0.1], [108, -0.1], [120, 0.1], [138, -0.4], [143, -0.2], [144, 0.2], [190, -0.19], [221, 0.55], [227, 0.94], [278, 1.08], [297, 0.99], [360, 0.99], [360, 1.11], [369, 1.02], [371, 1.2], [377, 1.19], [381, 1.25], [517, 1.6], [533, 1.84], [545, 1.36], [553, 1.53], [586, 1.57], [589, 1.51]]}, {"at": "q = (1, 0, 1/2)", "percent_of_zone": 25.0, "modes_as_cm-1_and_gruneisen_parameter": [[97, 0.2], [114, 0.4], [135, 0.2], [146, 0.1], [148, 0.3], [151, 0.2], [166, 0.9], [207, 0.35], [229, 0.29], [246, 0.83], [259, 1.14], [295, 1.11], [315, 0.97], [350, 0.98], [363, 1.02], [379, 1.03], [381, 1.23], [389, 1.18], [515, 1.58], [520, 1.58], [539, 1.83], [552, 1.48], [555, 1.62], [576, 1.68]]}, {"at": "q = (1/2, 1/2, 0)", "percent_of_zone": 25.0, "modes_as_cm-1_and_gruneisen_parameter": [[100, 0.2], [116, 0.4], [131, 0.2], [135, 0.2], [147, 0.3], [150, 0.5], [178, 0.44], [217, 0.33], [230, 0.6], [244, 0.88], [263, 1.02], [279, 0.78], [330, 1.06], [333, 1.08], [359, 1.07], [381, 1.2], [382, 1.19], [388, 1.12], [516, 1.63], [526, 1.47], [539, 1.62], [550, 1.68], [561, 1.58], [569, 1.72]]}, {"at": "q = (1/2, 1/2, 1/2)", "percent_of_zone": 25.0, "modes_as_cm-1_and_gruneisen_parameter": [[92, -0.4], [95, -0.5], [100, -0.5], [108, -0.4], [123, -0.1], [141, 0.0], [170, 0.38], [202, 0.24], [236, 1.0], [259, 0.93], [284, 1.02], [291, 0.73], [347, 0.92], [359, 1.06], [363, 1.17], [368, 1.16], [378, 1.12], [388, 1.16], [525, 1.51], [533, 1.44], [542, 1.69], [544, 1.62], [579, 1.57], [587, 1.65]]}]}, "ground_state": {"method": "r²SCAN", "program": "dft", "energy_above_hull_meV_per_atom": 4, "magnetic_order": "none"}, "notes_on_the_results": {"notes": ["As a check, a set that samples the zone more coarsely (2 special wavevectors, in supercells of up to 16 atoms) gives a mean coefficient of 5.4 × 10⁻⁶/K and a mean Grüneisen parameter of 0.76, both at 300 K. In one direction the two sets' coefficients differ by up to 0.2 × 10⁻⁶/K. Both sets were chosen by the learned potentials PET-OMAD and PET-MAD, which give 4.1 and 5.9 × 10⁻⁶/K for the mean coefficient at 300 K, on structures that the potentials relaxed and DFT didn't.", "In the coarser set of wavevectors, the Grüneisen parameters of the groups of modes differ by up to 0.02, and their mean frequencies by up to 1%.", "Modes with a negative Grüneisen parameter cancel 5% of what the rest adds to the mean coefficient. In the coarser set that share is 4%.", "In so low a symmetry the expansion's principal directions needn't be the cell's axes. That of the lowest coefficient lies at 90° to a, 0° to b and 90° to c, and that of the highest at 29° to a, 90° to b and 88° to c. At the rate that holds at 300 K, β changes by −0.02° for each 1000 K.", "In DFT the crystal has no imaginary mode at the wavevectors that were calculated for these numbers, near the volume that zero-point motion gives it. It is stable throughout the zone in the learned potentials PET-OMAD, PET-MAD and PET-OMat, on structures that the potentials relaxed and DFT didn't.", "A separate calculation of its harmonic spectrum, by frozen waves, found no imaginary mode at its own wavevectors.", "The remaining notes are on the crystal's structure and ground state.", "At its size, the gap in r²SCAN is typically 20 to 40% too narrow, by our tests, and can be under half the real one."]}, "run_times": {"this_property": ["The learned potential PET-OMAD, relaxation, and quasi-harmonic phonons in supercells (8-atom unit cell): 59 s on 4 vCPUs (Intel Xeon).", "The learned potential PET-MAD, relaxation, and quasi-harmonic phonons in supercells (8-atom unit cell): 66 s on 4 vCPUs (Intel Xeon).", "The learned potential PET-OMat, relaxation, and quasi-harmonic phonons in supercells (8-atom unit cell): 63 s on 4 vCPUs (Intel Xeon).", "r²SCAN single point, 104 runs: from 21 s (8 atoms, 147 k-points) to 66 s (16 atoms, 72 k-points) on 4 vCPUs (Intel Xeon), summing to 72 min.", "r²SCAN single point, 548 runs (16 atoms): from 4 s (72 k-points) to 33 s (90 k-points) on 16 vCPUs, summing to 2.4 h.", "Together these used 43 vCPU-hours."]}}